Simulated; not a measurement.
{"formula": "Li2Pd3O4", "space_group": "Immm", "property": "band gap", "method": {"name": "HSE06, without phonons or spin–orbit coupling, but for the values that name the coupling", "program": "dft", "known_error": "We have no test on such crystals, and in our tests on nine compounds of Pd, Pt or Ir without moments, none an oxide, fluoride or chloride, HSE06 missed the measured gap by 0.3 eV on average, either way."}, "notes": ["Coordinates of k are in the reciprocal axes of the conventional cell."], "structure": {"cell": {"a": 2.949, "b": 5.404, "c": 12.522}, "sites": [["Li", "4i", 0, 0, 0.1879], ["Pd", "2b", 0, 0.5, 0.5], ["Pd", "4j", 0.5, 0, 0.3833], ["O", "8l", 0, 0.2573, 0.3747]], "relaxed_in": "r²SCAN", "starting_structure": "a calculated one from the Open Quantum Materials Database"}, "values": {"band_gap_eV": 1.86, "gap_type": "indirect", "valence_top_at": "zone-boundary point k = (0.5, 0, 0.5)", "conduction_bottom_at": "zone-boundary point k = (0, 0.5, 0.5)", "least_direct_gap_eV": 2.04, "least_direct_gap_at": "zone-boundary point k = (0.5, 0, 0.5)", "band_gap_with_spin_orbit_eV": 1.86}, "ground_state": {"method": "r²SCAN", "program": "dft", "energy_above_hull_meV_per_atom": 63, "band_gap_eV": 0.58, "magnetic_order": "none"}, "notes_on_the_results": {"notes": ["Spin–orbit coupling doesn't change the gap in r²SCAN on this structure, and so is taken not to change HSE06's."]}, "run_times": {"this_property": ["HSE06 single point with band energies (9 atoms, 135 k-points, bands at 7 k-points): 13 s on 16 vCPUs (Intel Xeon).", "r²SCAN+SOC single point with band energies (9 atoms, 135 k-points, with a search for the band edges over many further k-points): 6 s on 16 vCPUs (AMD EPYC).", "Together these used 5.1 vCPU-minutes.", "Of these, the runs added for a study of the band edges with spin–orbit coupling (methods run: r²SCAN+SOC) used 96 vCPU-seconds.", "A calculation may also rest on runs that weren't added for it."]}}